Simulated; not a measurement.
{"formula": "Ca3Cu3(AsO4)4", "space_group": "P2_1/c", "property": "electric field gradients and quadrupole couplings", "method": {"name": "r²SCAN+U (U = 3 eV on Cu)", "program": "dft", "known_error": "In our tests on 74 crystals, none a known magnet or with a U, 83 quadrupole couplings lay typically 10% from the measured ones, but small ones can be far off, and in four salts with nearly degenerate d orbitals Fe's Mössbauer splittings were mostly 1.6 to 3 times too large."}, "notes": ["The gradients are for atoms at rest. Vzz is the tensor's principal value of largest size. A coupling is the size of eQVzz/h, for the isotope's tabulated quadrupole moment Q (Stone, IAEA, INDC(NDS)-0833, 2021). A site's number counts its element's sites in the structure's order.", "The gradients are those of the magnetic state, whose order, uneven filling of the orbitals or slight distortion can give a site a gradient or an asymmetry that the structure's symmetry forbids. Where it makes a site's atoms differ, the largest is given. An NQR line leaves out the hyperfine field of that order, which would split it.", "The remaining notes are on the crystal's structure and ground state.", "In our tests on ten oxides and oxychlorides of divalent Cu, the gap in r²SCAN with a U missed measured ones by 0.4 eV on average, and was from 1.0 too narrow to 0.4 too wide.", "r²SCAN+U can choose the wrong magnetic order, or give one to a crystal that really has none."], "caution": "Some of these results are doubtful; see the notes after them.", "values": {"sites": {"Ca1": {"Vzz_1e21_V_per_m2": 4.26, "asymmetry": 0.6, "isotope": "43Ca", "quadrupole_coupling_size_MHz": 4.21, "highest_NQR_line_MHz": 0.868}, "Ca2": {"Vzz_1e21_V_per_m2": -3.17, "asymmetry": 0.59, "isotope": "43Ca", "quadrupole_coupling_size_MHz": 3.13, "highest_NQR_line_MHz": 0.646}, "Cu1": {"Vzz_1e21_V_per_m2": -10.7, "asymmetry": 0.03, "Vzz_axis": "at 87° to its shortest bond (to O)", "isotope": "63Cu", "quadrupole_coupling_size_MHz": 56.7, "highest_NQR_line_MHz": 28.3}, "Cu2": {"Vzz_1e21_V_per_m2": 19.3, "asymmetry": 0.6, "Vzz_axis": "towards a neighbouring O", "isotope": "63Cu", "quadrupole_coupling_size_MHz": 103, "highest_NQR_line_MHz": 54.4}, "As1": {"Vzz_1e21_V_per_m2": -5.62, "asymmetry": 0.81, "isotope": "75As", "quadrupole_coupling_size_MHz": 42.2, "highest_NQR_line_MHz": 23.3}, "As2": {"Vzz_1e21_V_per_m2": -6.6, "asymmetry": 0.84, "isotope": "75As", "quadrupole_coupling_size_MHz": 49.7, "highest_NQR_line_MHz": 27.6}, "O1": {"Vzz_1e21_V_per_m2": 11.6, "asymmetry": 0.28, "isotope": "17O", "quadrupole_coupling_size_MHz": 7.18, "highest_NQR_line_MHz": 2.12}, "O2": {"Vzz_1e21_V_per_m2": 13.3, "asymmetry": 0.1, "isotope": "17O", "quadrupole_coupling_size_MHz": 8.26, "highest_NQR_line_MHz": 2.47}, "O3": {"Vzz_1e21_V_per_m2": 12.2, "asymmetry": 0.48, "isotope": "17O", "quadrupole_coupling_size_MHz": 7.54, "highest_NQR_line_MHz": 2.17}, "O4": {"Vzz_1e21_V_per_m2": 11.5, "asymmetry": 0.31, "isotope": "17O", "quadrupole_coupling_size_MHz": 7.11, "highest_NQR_line_MHz": 2.1}, "O5": {"Vzz_1e21_V_per_m2": 13.0, "asymmetry": 0.35, "isotope": "17O", "quadrupole_coupling_size_MHz": 8.04, "highest_NQR_line_MHz": 2.36}, "O6": {"Vzz_1e21_V_per_m2": 10.4, "asymmetry": 0.98, "isotope": "17O", "quadrupole_coupling_size_MHz": 6.41, "highest_NQR_line_MHz": 1.7}, "O7": {"Vzz_1e21_V_per_m2": 13.5, "asymmetry": 0.2, "isotope": "17O", "quadrupole_coupling_size_MHz": 8.35, "highest_NQR_line_MHz": 2.49}, "O8": {"Vzz_1e21_V_per_m2": 12.5, "asymmetry": 0.42, "isotope": "17O", "quadrupole_coupling_size_MHz": 7.76, "highest_NQR_line_MHz": 2.25}}}, "structure": {"cell": {"a": 9.116, "b": 5.051, "c": 16.802, "beta": 117.09}, "sites": [["Ca", "2a", 0, 0, 0], ["Ca", "4e", 0.3061, 0.0356, 0.2683], ["Cu", "2d", 0.5, 0, 0.5], ["Cu", "4e", 0.2048, 0.5234, 0.3807], ["As", "4e", 0.0375, 0.5129, 0.1591], ["As", "4e", 0.4355, 0.5096, 0.5942], ["O", "4e", 0.0332, 0.6544, 0.6436], ["O", "4e", 0.1038, 0.1515, 0.5962], ["O", "4e", 0.1482, 0.5875, 0.8513], ["O", "4e", 0.188, 0.0473, 0.7655], ["O", "4e", 0.2524, 0.5653, 0.5046], ["O", "4e", 0.4206, 0.1976, 0.9209], ["O", "4e", 0.4374, 0.6168, 0.6878], ["O", "4e", 0.5004, 0.1915, 0.6013]], "relaxed_in": "r²SCAN+U (U = 3 eV on Cu)", "starting_structure": "a measured one from the Crystallography Open Database"}, "ground_state": {"method": "r²SCAN+U", "program": "dft", "energy_above_hull_meV_per_atom": 0, "magnetic_order": "ferrimagnetic", "kind_of_order_is_decided_in_this_method": false}, "notes_on_the_results": {"notes": ["By Löwdin's projections, Cu1's d orbitals hold 9.26 electrons, and dxy + dx²−y² − (dxz + dyz)/2 − dz² is −0.65, with z along the axis of Vzz; Cu2's d orbitals hold 9.24 electrons, and dxy + dx²−y² − (dxz + dyz)/2 − dz² is +0.66, with z along the axis of Vzz. These counts move charge from anions to cations, so they compare only between sites with like neighbours, and to about 0.03 electron. A positive imbalance makes Vzz more positive, but uneven p orbitals, which aren't counted, often outweigh it.", "Where the asymmetry is near 1, Vzz's sign and axis say little.", "The remaining notes are on the crystal's structure and ground state.", "The magnetic order is undecided, since the lowest states are too close to rank with confidence.", "The electrons with a U may settle in several states, and this is the lowest that a search found in this cell."]}, "run_times": {"this_property": ["r²SCAN+U single point with electric field gradients (52 atoms, 60 k-points, spin-polarised): 1.7 min on 16 vCPUs (AMD EPYC).", "r²SCAN+U single point (52 atoms, 60 k-points, spin-polarised): 2.4 min on 16 vCPUs (AMD EPYC).", "Together these used 66 vCPU-minutes."]}}